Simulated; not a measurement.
{"formula": "Cu2GaAlTe4", "space_group": "I-4", "property": "doping limits", "method": {"name": "r²SCAN+rVV10 supercells of the charged native defects, at one k-point, corrected for their size, and set against HSE06's band edges", "program": "VASP 6.6.1, with our DFT code for the band edges and the permittivity, and pydefect 0.10.1 for the correction", "known_error": "Where two crystals' limits differed by 0.75 eV or more, the one with the lower value had reached the higher measured carrier density in 26 of 26 p-type pairs, mostly against three oxides, and 36 of 47 n-type ones, and in wide gaps the limits can be too hopeful by 0.7 eV or more."}, "notes": ["A limit is the Fermi level at which the first of these native defects costs nothing, and says nothing of whether a dopant dissolves or is shallow.", "The remaining notes are on the crystal's structure and ground state.", "r²SCAN+rVV10 puts Cu's and Ag's filled d levels too high, so such a compound's gap is typically 0.6 to 1.1 eV too narrow, and can close.", "With spin–orbit coupling a gap in r²SCAN+rVV10 is usually too narrow, so it needn't be nearer the real one than the gap without."], "values": {"host_band_gap_eV": 1.59, "p_type_limit_above_valence_band_eV": -0.35, "n_type_limit_below_conduction_band_eV": 0.87, "growth_for_these_limits": "the best for each doping"}, "structure": {"cell": {"a": 6.009, "c": 11.95}, "sites": [["Cu", "2a", 0, 0, 0], ["Cu", "2c", 0, 0.5, 0.25], ["Ga", "2b", 0, 0, 0.5], ["Al", "2d", 0, 0.5, 0.75], ["Te", "8g", 0.2395, 0.2497, 0.1253]], "relaxed_in": "r²SCAN+rVV10", "starting_structure": "a calculated one from the Open Quantum Materials Database"}, "ground_state": {"method": "r²SCAN+rVV10", "program": "our DFT code", "energy_above_hull_meV_per_atom": 1, "magnetic_order": "none"}, "notes_on_the_results": {"notes": ["The limits are from vacancies of Cu, Ga, Al and Te; interstitial Cu, Ga, Al and Te; the antisites Te on Cu, Te on Ga, Te on Al, Cu on Te, Ga on Te, Ga on Cu, Al on Te, Al on Cu, Cu on Ga, Cu on Al and Ga on Al. Net charges are in brackets, with any spin. With its electrons paired, each is taken at its usual charges, or, if it has none, at growing charges of both signs, up to one that is too great for it, and beyond 4 only as far as its ions' full charges lead. Unpaired electrons are tried where one of those states has a level for them. A listed state needn't be the defect's stable one anywhere in the gap, and at a high charge may include carriers that the host traps beside it. The supercell has 48 atoms, and its images lie 11.2 Å apart. There, at one mean-value k-point, away from Γ, VASP relaxed 85 defect structures with PBEsol, and then, with r²SCAN+rVV10, each defect's best at each charge that it held. A relaxation stops, often at its first step in the second functional, once it is predicted to gain under 4 meV more in the first or 8 meV in the second, and that gain is counted. One that runs out of steps may have up to 50 meV left. The size correction (after Kumagai and Oba) uses a static permittivity of 11.4 to 12.0 by axis.", "Aligned by the mean electrostatic potential, HSE06's valence-band top lies 0.43 eV below r²SCAN+rVV10's, and its conduction-band bottom 0.18 eV above r²SCAN+rVV10's, whose gap is 0.98 eV with the supercell's settings. These values leave out spin–orbit coupling, which narrows the ground state's gap by 0.16 eV. The chemical potentials are bounded by the crystal's competing phases, calculated in our DFT code with r²SCAN+rVV10 at 0 K. Any lower form of its own formula is ignored.", "p-type limit: −0.35 eV, counted from the valence-band top into the gap, and so inside the band. Only with the Fermi level there would Al on Cu (2+) and Ga on Cu (2+) cost nothing. This is in the growth that favours p-type doping most, with chemical potentials, counted from the elements at 0 K, of −0.16 eV for Cu, −1.12 eV for Ga, −1.43 eV for Al and 0.00 eV for Te, in equilibrium with elemental Te, solid CuAlTe₂ from the Materials Project, solid CuGaTe₂ from the Materials Project and solid Cu₂GaTe₃ from Alexandria. The limit depends on how stable solid Cu₂GaTe₃ really is, for which only a predicted structure was used.", "In that growth, with the Fermi level at the valence-band top, the formation energies, in the order in which the donors would pin it, are 0.69 eV for Al on Cu (2+), 0.69 eV for Ga on Cu (2+), 2.64 eV for Te on Cu (3+), 0.92 eV for interstitial Cu (+), 1.14 eV for Te on Al (+), 1.16 eV for Te on Ga (+), 3.65 eV for interstitial Al (3+), 3.86 eV for interstitial Ga (3+), 2.94 eV for the Te vacancy (2+), 1.57 eV for Ga on Cu (+, spin 1/2), 3.15 eV for interstitial Ga (2+, spin 1/2), 1.92 eV for Te on Cu (+), 2.80 eV for interstitial Ga (+), 2.81 eV for Cu on Te (+), 3.60 eV for interstitial Al (+), 3.78 eV for Ga on Te (+, spin 1) and 4.44 eV for Al on Te (+, spin 1). Where a defect costs more at a greater charge, by these energies it never takes that charge with the Fermi level in the gap. Al on Cu (2+) has 4 Te at 2.63 Å, where Cu had 4 Te at 2.56 Å.", "n-type limit: 0.87 eV, counted from the conduction-band bottom into the gap. With the Fermi level there, the Cu vacancy (−) costs nothing. This is in the growth that favours n-type doping most, with chemical potentials, counted from the elements at 0 K, of 0.00 eV for Cu, −0.97 eV for Ga, −1.28 eV for Al and −0.16 eV for Te, in equilibrium with elemental Cu, solid CuAlTe₂ from the Materials Project, solid CuGaTe₂ from the Materials Project and solid Cu₂GaTe₃ from Alexandria.", "In that growth, with the Fermi level at the conduction-band bottom, the formation energies, in the order in which the acceptors would pin it, are −0.87 eV for the Cu vacancy (−), −1.61 eV for Cu on Al (2−), −1.56 eV for Cu on Ga (2−), −0.52 eV for Cu on Al (−, spin 1/2), −0.48 eV for Cu on Ga (−, spin 1/2), −1.33 eV for the Al vacancy (3−), −1.24 eV for the Ga vacancy (3−), −0.48 eV for the Al vacancy (2−, spin 1/2), −0.39 eV for the Ga vacancy (2−, spin 1/2), 1.97 eV for Cu on Te (3−), 2.72 eV for Ga on Te (3−), 1.90 eV for the Te vacancy (2−), 3.53 eV for Al on Te (3−), 2.42 eV for Ga on Te (2−, spin 1/2), 2.63 eV for interstitial Te (2−), 3.16 eV for Al on Te (2−, spin 1/2), 2.09 eV for the Te vacancy (−, spin 1/2), 2.33 eV for Cu on Te (−), 2.59 eV for Ga on Te (−), 2.80 eV for interstitial Te (−, spin 1/2) and 3.34 eV for Al on Te (−). Where a defect costs more at a greater charge, by these energies it never takes that charge with the Fermi level in the gap. Around the Cu vacancy (−), its 4 nearest Te (at first 2.56 Å away) move about 0.15 Å inwards.", "The Te vacancy (+), interstitial Al (2+), Te on Cu (2+), Te on Ga (3+), Te on Ga (2+), Te on Al (3+), Te on Al (2+), Cu on Te (3+), Cu on Te (2+), Ga on Te (3+), Ga on Te (2+), Al on Te (3+) and Al on Te (2+) are left out, since each doesn't hold that charge here, and takes electrons from the valence band or from distant atoms. Al on Cu (+), Ga on Al (2−) and Ga on Al (−) are left out, since each doesn't hold that charge here, and gives electrons to the conduction band or to distant atoms. Whether a defect holds a charge was tested only in PBEsol or r²SCAN, so a state that is left out might be held with the Fermi level between r²SCAN's band edge and HSE06's. The p-type limit lies beyond r²SCAN's own band edge, so such a state could pin the Fermi level sooner. A hole or an electron in a wide orbital that is made of a band's own states is taken to move with that band's edge from r²SCAN to HSE06. The formation energies above include that change, which is 0.87 eV for interstitial Ga (3+), 0.43 eV for interstitial Ga (2+, spin 1/2), 0.87 eV for interstitial Al (3+), 0.43 eV for Ga on Te (+, spin 1), 0.43 eV for Al on Te (+, spin 1), 0.43 eV for the Ga vacancy (2−, spin 1/2), 0.43 eV for the Al vacancy (2−, spin 1/2), 0.43 eV for Cu on Ga (−, spin 1/2) and 0.43 eV for Cu on Al (−, spin 1/2)."]}, "run_times": {"this_property": ["Our DFT code, r²SCAN single point, 2 runs (8 atoms): 13 s (4×4×4 k-mesh) and 22 s (200 k-points) on 4 vCPUs.", "Our DFT code, r²SCAN single point with band energies, 3 runs (8 atoms): from 12 s (5×5×5 k-mesh, bands at 4 k-points) to 27 s (4×4×4 k-mesh, bands at 62 k-points) on 4 vCPUs (AMD EPYC), summing to 55 s.", "Our DFT code, HSE06 single point with band energies (8 atoms, 75 k-points, bands at 4 k-points): 96 s on 16 vCPUs (AMD EPYC).", "Our DFT code, r²SCAN DFPT Γ-point phonons, permittivity and Born charges with their ground state (8 atoms, 5×5×5 k-mesh, 8×8×8 k-mesh for the density and further k-points of its own for the field's response): 89 s on 16 vCPUs (AMD EPYC).", "pydefect, finite-size charge corrections, 127 runs: 2 to 10 s each on 4 vCPUs, summing to 4.8 min.", "Its runs, timed or not, include those on the perfect crystal, and any on an element, but not those behind its hull of competing phases."]}}